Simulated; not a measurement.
{"reaction": "SePhCl → SeCl + Ph", "what": "Loss of Ph from chloro(phenyl)selenium as a radical, in the gas", "ligands": {"Ph": "phenyl"}, "about": "Each species is calculated as one uncharged molecule in vacuum, in its lowest form found, whatever its form in a real solid, liquid or vapour. Molecules are chosen to fill series, and some have never been made.", "series": ["Loss of Ph from MPhCl as a radical, in the gas", "Loss of X from SeClX as a radical, in the gas", "Loss of Ph from SePhZ as a radical, in the gas"], "method": {"program": "The DFT code, in Gaussian basis sets, with all electrons and scalar relativity (X2C).", "structures": "Shapes, conformers and spins were searched with the learned potential OrbMol-v2. The lowest few of each spin were then relaxed in PBE0-D3(BJ), which also gave the harmonic vibrations. That used x2c-TZVPPall on C and H, and the energies' basis on other atoms.", "energies": "Single points on those structures, each with a search for lower electronic states, in x2c-TZVPPall (quadruple zeta from K on) with added diffuse functions, and with no counterpoise correction. Open shells are unrestricted, and so is a singlet where that lowers it. Each species has the spin that is lowest in ωB97M-V, which is the main method. ωB97M(2) is a double hybrid.", "CCSD(T)": "On restricted Hartree–Fock orbitals, in x2c-TZVPPall, plus MP2's change on going to x2c-QZVPPall with added diffuse functions. Hf to Hg instead have cc-pwCVTZ-PP and cc-pwCVQZ-PP, with core potentials. The valence is correlated, with any shells just under it, and the rest is frozen. It isn't extrapolated to a complete basis.", "thermal_terms": "An ideal gas at 1 bar, of rigid rotors with PBE0-D3(BJ)'s unscaled harmonic vibrations. The entropy of modes under about 100 cm⁻¹ is damped by Grimme's formula. Only one conformer counts, so entropies and free energies of floppy molecules are rough. All the methods share these terms, and the spin–orbit shift.", "charges_and_bond_orders": "Intrinsic charges and spin populations come from the DFT code's own form of intrinsic atomic orbitals, and bond orders are Wiberg–Mayer indices in similar orbitals.", "spin_orbit_coupling": "Only degenerate radicals' first-order lowering is counted, from their PBE0 orbitals, or for a free atom from the DFT code's built-in PBE atom."}, "check_against_measurements": "This reaction counts as unchecked, as the check had too few cases like it. On 36 measured main-group bond enthalpies (nearly all to H, halogens or alkyls, and none of them to Ga or In), ωB97M-V is off by a mean of 10 kJ/mol (3.1%), and passes the marks that were set beforehand.", "check_of_the_search": "Of 139 random reactions that were searched again, with 2.5 times the effort and other random starts, 0 of 263 species and 2 of 32 saddles came out over 4 kJ/mol lower. The largest fall in a barrier was 41 kJ/mol (13%). The reaction enthalpies moved by a mean of 0.1 kJ/mol (0.04%). That leaves out 1 whose repeat hadn't ended.", "products_less_reactants": {"enthalpy_at_298_K_kJ_per_mol": {"ωB97M-V": 302.9, "PBE0-D3(BJ)": 300.4, "r²SCAN-D4": 284.3, "ωB97M(2)": 313.9, "CCSD(T)": 306.8}, "agreement": "The 5 values agree on its sign. They span 30 kJ/mol, or 10% of ωB97M-V's.", "its_parts_kJ_per_mol": {"ωB97M-V electronic energy": 321.5, "spin–orbit shift": -10.5, "PBE0-D3(BJ) zero-point energy": -8.9, "heating to 298 K": 0.8}, "PBE0-D3(BJ)_entropy_at_298_K_J_per_mol_K": 159, "ωB97M-V_Gibbs_energy_at_1_bar_kJ_per_mol": {"298 K": 255, "500 K": 222, "700 K": 188}, "D3(BJ)_dispersion's_part_of_PBE0's_value_kJ_per_mol": 12.4}, "the_broken_bond_in_PBE0-D3(BJ)": {"ligand": "Ph", "distances_Å": {"Se–C": 1.902}, "bond_order": 1.01, "relaxed_force_constant_N_per_m": 292, "ligand's_intrinsic_charge_e": -0.03, "ligand's_Bader_charge_e": -0.06, "electronic_energy_to_part_the_unrelaxed_fragments_kJ_per_mol": 329, "their_relaxation_afterwards_kJ_per_mol": {"the rest": -3, "the ligand": -7}}, "ceilings_on_the_rate": {"method": "A rough ceiling, as no path was searched: the equilibrium constant, times the rate at which the two products would rejoin if every collision of hard spheres 5 Å across did so, and at most kT/h. A barrier to rejoining, a change of spin or the need to line up makes the real rate lower, perhaps by powers of ten. It's the forward rate alone, in the high-pressure limit, so a small molecule at a reactor's pressure can be far slower, and a surface far faster. The rates aren't checked against measurements, and an error of 10 kJ/mol changes one 8-fold at 300 °C. The methods share their entropies, whose error can be tenfold too, and isn't in the spread.", "200 °C": {"log10_of_the_rate_per_s": {"ωB97M-V": -15.2, "PBE0-D3(BJ)": -14.9, "r²SCAN-D4": -13.2, "ωB97M(2)": -16.4, "CCSD(T)": -15.7}, "spread_across_methods_in_powers_of_ten": 3.3, "in_ωB97M-V": {"set_by": "the products' parting", "ΔH_kJ_per_mol": 302, "log10_of_the_prefactor_of_exp(−ΔH/RT)_per_s": 18.1}}, "300 °C": {"log10_of_the_rate_per_s": {"ωB97M-V": -9.4, "PBE0-D3(BJ)": -9.2, "r²SCAN-D4": -7.7, "ωB97M(2)": -10.4, "CCSD(T)": -9.7}, "spread_across_methods_in_powers_of_ten": 2.7, "in_ωB97M-V": {"set_by": "the products' parting", "ΔH_kJ_per_mol": 301, "log10_of_the_prefactor_of_exp(−ΔH/RT)_per_s": 18.0}}, "400 °C": {"log10_of_the_rate_per_s": {"ωB97M-V": -5.3, "PBE0-D3(BJ)": -5.1, "r²SCAN-D4": -3.8, "ωB97M(2)": -6.1, "CCSD(T)": -5.6}, "spread_across_methods_in_powers_of_ten": 2.3, "in_ωB97M-V": {"set_by": "the products' parting", "ΔH_kJ_per_mol": 300, "log10_of_the_prefactor_of_exp(−ΔH/RT)_per_s": 18.0}}}, "species": [{"species": "SePhCl", "name": "chloro(phenyl)selenium", "formula": "C6H5ClSe", "spin": "singlet", "starts_relaxed": {"by the learned potential": 24, "by DFT, until clearly higher": 1}, "in_PBE0-D3(BJ)": {"bonds_to_the_centre": [{"ligand": "Ph", "count": 1, "distances_Å": {"Se–C": 1.902}, "bond_order": 1.01, "relaxed_force_constant_N_per_m": 292, "ligand's_intrinsic_charge_e": -0.03}, {"ligand": "Cl", "count": 1, "distances_Å": {"Se–Cl": 2.178}, "bond_order": 0.9, "relaxed_force_constant_N_per_m": 234, "ligand's_intrinsic_charge_e": -0.24}], "angles_degrees": {"C–Se–Cl": [99]}, "centre's_charge_e": {"intrinsic": 0.28, "Bader": 0.43}, "dipole_moment_D": 3.04, "highest_filled_level_eV": -6.58, "orbital_gap_eV": 4.31, "zero_point_energy_kJ_per_mol": 242.2, "entropy_at_298_K_J_per_mol_K": 374, "strongest_harmonic_infrared_bands_[cm⁻¹,km/mol]": [[403, 30], [711, 34], [768, 36], [1103, 14], [1479, 13]], "atoms_Å": "Se 0.000 0.000 0.000; C 0.476 1.035 2.623; C 0.594 0.953 4.001; C 0.352 -0.250 4.648; C -0.010 -1.376 3.921; C -0.131 -1.301 2.543; C 0.113 -0.094 1.896; H 0.659 1.968 2.106; H 0.875 1.830 4.570; H 0.445 -0.311 5.725; H -0.199 -2.313 4.429; H -0.415 -2.171 1.964; Cl -2.099 0.545 -0.201"}}, {"species": "SeCl", "name": "selenium monochloride", "formula": "ClSe", "spin": "doublet", "⟨S²⟩_in_ωB97M-V": 0.753, "starts_relaxed": {"by the learned potential": 8, "by DFT, until clearly higher": 1}, "in_PBE0-D3(BJ)": {"bonds_to_the_centre": [{"ligand": "Cl", "count": 1, "distances_Å": {"Se–Cl": 2.117}, "bond_order": 1.16, "relaxed_force_constant_N_per_m": 298, "ligand's_intrinsic_charge_e": -0.13}], "centre's_charge_e": {"intrinsic": 0.13, "Bader": 0.3}, "centre's_intrinsic_spin_population": 0.89, "dipole_moment_D": 0.67, "highest_filled_level_eV": -6.81, "orbital_gap_eV": 2.36, "zero_point_energy_kJ_per_mol": 2.7, "entropy_at_298_K_J_per_mol_K": 245, "strongest_harmonic_infrared_bands_[cm⁻¹,km/mol]": [[455, 21]], "atoms_Å": "Se 0.000 0.000 0.000; Cl -0.009 -1.930 0.871"}}, {"species": "Ph", "name": "phenyl radical", "formula": "C6H5", "smiles": "[c]1ccccc1", "spin": "doublet", "⟨S²⟩_in_ωB97M-V": 0.759}], "run_times": ["search over shapes, conformers and spins, with the learned potential OrbMol-v2, 3 runs (2 to 13 atoms): 10 to 50 s each on 4 vCPUs (AMD EPYC).", "PBE0-D3(BJ) relaxations and vibrations, in the DFT code (13 atoms): 192 s on 8 vCPUs (AMD EPYC).", "single points in four functionals, with PBE0's charges and bond orders, in the DFT code (13 atoms): 169 s on 8 vCPUs (AMD EPYC).", "PBE0-D3(BJ) relaxations and vibrations, in the DFT code, 2 runs (2 to 11 atoms): 28 to 38 s each on 4 vCPUs (AMD EPYC).", "single points in four functionals, with PBE0's charges and bond orders, in the DFT code, 2 runs (2 to 11 atoms): 37 to 41 s each on 4 vCPUs (AMD EPYC).", "CCSD(T) in a triple-zeta basis, and MP2 in a quadruple-zeta one, in the DFT code, 2 runs (11 to 13 atoms): 76 to 150 s each on 16 vCPUs (AMD EPYC).", "CCSD(T) in a triple-zeta basis, and MP2 in a quadruple-zeta one, in the DFT code (2 atoms): 16 s on 4 vCPUs (AMD EPYC).", "PBE0-D3(BJ) single points of the two unrelaxed fragments, in the DFT code (2 atoms): 9 s on 4 vCPUs (AMD EPYC)."]}